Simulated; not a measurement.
{"formula": "Ba2Sr3CaMg2Si4O16", "space_group": "Pm", "property": "Raman spectrum", "method": {"name": "harmonic modes at Γ, from force constants, Born charges and Raman tensors by perturbation theory in r²SCAN, with Placzek's formula for a powder's areas at 532 nm and 300 K, off resonance", "program": "The DFT code, with our own scripts for the modes, their symmetries and their areas", "known_error": "In our tests on 40 insulators, half of 110 measured Raman lines were met within 1.4%, and nine in ten within 7%; none of those crystals had an imaginary mode at Γ."}, "notes": ["Strongest means of largest area. Widths aren't calculated, and a narrow line may stand taller.", "A mode whose frequency is imaginary or zero has no Raman strength.", "Only a few kinds of bond are examined in naming a mode's motion, so it may also stretch others.", "A negative frequency is an imaginary one.", "Stability away from Γ wasn't calculated.", "The remaining notes are on the crystal's structure and ground state.", "The gap in r²SCAN is typically 20 to 30% too narrow, by our tests."], "caution": "Some of these results are doubtful; see the notes after them.", "structure": {"cell": {"a": 6.969, "b": 5.479, "c": 9.485, "beta": 90}, "sites": [["Ba", "1a", 0, 0, 0], ["Ba", "1b", 0.0003, 0.5, 0.5001], ["Sr", "1a", 0.3411, 0, 0.668], ["Sr", "1a", 0.6612, 0, 0.3333], ["Sr", "1b", 0.341, 0.5, 0.1655], ["Ca", "1b", 0.6681, 0.5, 0.8341], ["Mg", "1a", 0.5004, 0, 0.9987], ["Mg", "1b", 0.5005, 0.5, 0.5017], ["Si", "1a", 0.23, 0, 0.3336], ["Si", "1a", 0.7723, 0, 0.669], ["Si", "1b", 0.2262, 0.5, 0.8332], ["Si", "1b", 0.7723, 0.5, 0.1644], ["O", "1a", 0.0004, 0, 0.3333], ["O", "1a", 0.0016, 0, 0.6675], ["O", "1a", 0.3249, 0, 0.1752], ["O", "1a", 0.6782, 0, 0.8271], ["O", "1b", 0.0016, 0.5, 0.1659], ["O", "1b", 0.3205, 0.5, 0.6749], ["O", "1b", 0.6776, 0.5, 0.3234], ["O", "1b", 0.9941, 0.5, 0.8336], ["O", "2c", 0.3216, 0.2628, 0.9121], ["O", "2c", 0.3242, 0.2375, 0.413], ["O", "2c", 0.6777, 0.2395, 0.5912], ["O", "2c", 0.6781, 0.2641, 0.0836]], "relaxed_in": "r²SCAN", "starting_structure": "a calculated one from the Alexandria database"}, "values": {"lines_allowed_by_symmetry": 81, "strongest_line_cm-1": null, "strongest_line_percent_of_area": null, "strongest_line_efficiency_1e-9_per_cm_per_sr": null, "total_efficiency_1e-9_per_cm_per_sr": null, "lines": [{"frequency_cm-1": -80, "symmetry": "A″", "area_percent_of_strongest": null, "kinetic_energy_and_motion": "O 94%; turns SiO₄ groups"}, {"frequency_cm-1": 59, "symmetry": "A″", "area_percent_of_strongest": null, "kinetic_energy_and_motion": "Ca 54%, O 24%, Ba 17%"}, {"frequency_cm-1": 65, "symmetry": "A″", "area_percent_of_strongest": null, "kinetic_energy_and_motion": "Ba 71%, O 17%"}, {"frequency_cm-1": 77, "symmetry": "A′", "area_percent_of_strongest": null, "kinetic_energy_and_motion": "Ba 66%, O 22%"}, {"frequency_cm-1": 78, "symmetry": "A″", "area_percent_of_strongest": null, "kinetic_energy_and_motion": "Ba 58%, O 28%"}, {"frequency_cm-1": 79, "symmetry": "A′", "area_percent_of_strongest": null, "kinetic_energy_and_motion": "Ba 71%, O 17%"}, {"frequency_cm-1": 88, "symmetry": "A′", "area_percent_of_strongest": null, "kinetic_energy_and_motion": "Ba 37%, Ca 24%, O 20%"}, {"frequency_cm-1": 100, "symmetry": "A″", "area_percent_of_strongest": null, "kinetic_energy_and_motion": "O 86%; turns SiO₄ groups"}, {"frequency_cm-1": 104, "symmetry": "A″", "area_percent_of_strongest": null, "kinetic_energy_and_motion": "Sr 54%, O 29%"}, {"frequency_cm-1": 116, "symmetry": "A′", "area_percent_of_strongest": null, "kinetic_energy_and_motion": "Sr 64%, Ca 17%"}, {"frequency_cm-1": 118, "symmetry": "A′", "area_percent_of_strongest": null, "kinetic_energy_and_motion": "Sr 58%, O 18%"}, {"frequency_cm-1": 121, "symmetry": "A″", "area_percent_of_strongest": null, "kinetic_energy_and_motion": "Sr 73%, O 19%"}, {"frequency_cm-1": 124, "symmetry": "A′", "area_percent_of_strongest": null, "kinetic_energy_and_motion": "O 41%, Sr 35%"}, {"frequency_cm-1": 129, "symmetry": "A″", "area_percent_of_strongest": null, "kinetic_energy_and_motion": "Sr 52%, O 38%"}, {"frequency_cm-1": 131, "symmetry": "A′", "area_percent_of_strongest": null, "kinetic_energy_and_motion": "Sr 60%, O 17%"}, {"frequency_cm-1": 138, "symmetry": "A″", "area_percent_of_strongest": null, "kinetic_energy_and_motion": "O 55%, Sr 33%"}, {"frequency_cm-1": 139, "symmetry": "A′", "area_percent_of_strongest": null, "kinetic_energy_and_motion": "Ba 49%, Sr 32%"}, {"frequency_cm-1": 145, "symmetry": "A′", "area_percent_of_strongest": null, "kinetic_energy_and_motion": "Sr 67%, O 15%"}, {"frequency_cm-1": 147, "symmetry": "A′", "area_percent_of_strongest": null, "kinetic_energy_and_motion": "Sr 45%, Ba 44%"}, {"frequency_cm-1": 148, "symmetry": "A′", "area_percent_of_strongest": null, "kinetic_energy_and_motion": "O 52%, Sr 40%"}, {"frequency_cm-1": 148, "symmetry": "A″", "area_percent_of_strongest": null, "kinetic_energy_and_motion": "O 65%, Sr 27%"}, {"frequency_cm-1": 152, "symmetry": "A″", "area_percent_of_strongest": null, "kinetic_energy_and_motion": "O 87%; turns SiO₄ groups"}, {"frequency_cm-1": 158, "symmetry": "A′", "area_percent_of_strongest": null, "kinetic_energy_and_motion": "O 31%, Ca 22%, Sr 20%"}, {"frequency_cm-1": 162, "symmetry": "A″", "area_percent_of_strongest": null, "kinetic_energy_and_motion": "O 84%; turns SiO₄ groups"}, {"frequency_cm-1": 169, "symmetry": "A′", "area_percent_of_strongest": null, "kinetic_energy_and_motion": "O 39%, Ca 34%"}, {"frequency_cm-1": 183, "symmetry": "A′", "area_percent_of_strongest": null, "kinetic_energy_and_motion": "O 73%; turns SiO₄ groups"}, {"frequency_cm-1": 183, "symmetry": "A″", "area_percent_of_strongest": null, "kinetic_energy_and_motion": "O 79%; turns SiO₄ groups"}, {"frequency_cm-1": 193, "symmetry": "A″", "area_percent_of_strongest": null, "kinetic_energy_and_motion": "O 90%; turns SiO₄ groups"}, {"frequency_cm-1": 213, "symmetry": "A′", "area_percent_of_strongest": null, "kinetic_energy_and_motion": "O 43%, Ca 21%, Sr 17%"}, {"frequency_cm-1": 217, "symmetry": "A′", "area_percent_of_strongest": null, "kinetic_energy_and_motion": "O 82%, Si 15%"}, {"frequency_cm-1": 218, "symmetry": "A″", "area_percent_of_strongest": null, "kinetic_energy_and_motion": "O 83%, Si 16%"}, {"frequency_cm-1": 227, "symmetry": "A′", "area_percent_of_strongest": null, "kinetic_energy_and_motion": "O 66%, Si 16%; shifts SiO₄ groups"}, {"frequency_cm-1": 233, "symmetry": "A′", "area_percent_of_strongest": null, "kinetic_energy_and_motion": "O 77%"}, {"frequency_cm-1": 240, "symmetry": "A″", "area_percent_of_strongest": null, "kinetic_energy_and_motion": "O 84%; turns SiO₄ groups"}, {"frequency_cm-1": 245, "symmetry": "A′", "area_percent_of_strongest": null, "kinetic_energy_and_motion": "O 64%, Sr 15%, Si 15%; shifts SiO₄ groups"}, {"frequency_cm-1": 253, "symmetry": "A″", "area_percent_of_strongest": null, "kinetic_energy_and_motion": "O 93%; turns SiO₄ groups"}, {"frequency_cm-1": 261, "symmetry": "A′", "area_percent_of_strongest": null, "kinetic_energy_and_motion": "O 67%, Si 18%; shifts SiO₄ groups"}, {"frequency_cm-1": 277, "symmetry": "A′", "area_percent_of_strongest": null, "kinetic_energy_and_motion": "O 70%, Si 29%; shifts SiO₄ groups"}, {"frequency_cm-1": 296, "symmetry": "A′", "area_percent_of_strongest": null, "kinetic_energy_and_motion": "O 64%, Si 29%; shifts SiO₄ groups"}, {"frequency_cm-1": 318, "symmetry": "A′", "area_percent_of_strongest": null, "kinetic_energy_and_motion": "Mg 63%, O 26%"}, {"frequency_cm-1": 332, "symmetry": "A′", "area_percent_of_strongest": null, "kinetic_energy_and_motion": "Mg 55%, O 42%"}, {"frequency_cm-1": 333, "symmetry": "A″", "area_percent_of_strongest": null, "kinetic_energy_and_motion": "Mg 53%, O 45%"}, {"frequency_cm-1": 337, "symmetry": "A″", "area_percent_of_strongest": null, "kinetic_energy_and_motion": "Mg 60%, O 39%"}, {"frequency_cm-1": 338, "symmetry": "A′", "area_percent_of_strongest": null, "kinetic_energy_and_motion": "Mg 53%, O 45%"}, {"frequency_cm-1": 340, "symmetry": "A″", "area_percent_of_strongest": null, "kinetic_energy_and_motion": "O 87%; bends SiO₄ groups"}, {"frequency_cm-1": 369, "symmetry": "A′", "area_percent_of_strongest": null, "kinetic_energy_and_motion": "Mg 74%, O 22%; stretches Mg–O"}, {"frequency_cm-1": 369, "symmetry": "A″", "area_percent_of_strongest": null, "kinetic_energy_and_motion": "O 65%, Mg 34%; bends SiO₄ groups"}, {"frequency_cm-1": 370, "symmetry": "A′", "area_percent_of_strongest": null, "kinetic_energy_and_motion": "O 53%, Mg 45%"}, {"frequency_cm-1": 381, "symmetry": "A″", "area_percent_of_strongest": null, "kinetic_energy_and_motion": "O 96%; bends SiO₄ groups"}, {"frequency_cm-1": 388, "symmetry": "A″", "area_percent_of_strongest": null, "kinetic_energy_and_motion": "O 98%; bends SiO₄ groups"}, {"frequency_cm-1": 388, "symmetry": "A′", "area_percent_of_strongest": null, "kinetic_energy_and_motion": "O 98%; bends SiO₄ groups"}, {"frequency_cm-1": 399, "symmetry": "A′", "area_percent_of_strongest": null, "kinetic_energy_and_motion": "O 54%, Mg 38%"}, {"frequency_cm-1": 407, "symmetry": "A′", "area_percent_of_strongest": null, "kinetic_energy_and_motion": "O 95%; bends SiO₄ groups"}, {"frequency_cm-1": 487, "symmetry": "A″", "area_percent_of_strongest": null, "kinetic_energy_and_motion": "O 64%, Si 36%; bends SiO₄ groups"}, {"frequency_cm-1": 505, "symmetry": "A′", "area_percent_of_strongest": null, "kinetic_energy_and_motion": "O 57%, Si 36%; bends SiO₄ groups"}, {"frequency_cm-1": 505, "symmetry": "A″", "area_percent_of_strongest": null, "kinetic_energy_and_motion": "O 57%, Si 37%; bends SiO₄ groups"}, {"frequency_cm-1": 508, "symmetry": "A′", "area_percent_of_strongest": null, "kinetic_energy_and_motion": "O 69%, Si 30%; bends SiO₄ groups"}, {"frequency_cm-1": 508, "symmetry": "A″", "area_percent_of_strongest": null, "kinetic_energy_and_motion": "O 69%, Si 30%; bends SiO₄ groups"}, {"frequency_cm-1": 511, "symmetry": "A′", "area_percent_of_strongest": null, "kinetic_energy_and_motion": "O 65%, Si 33%; bends SiO₄ groups"}, {"frequency_cm-1": 522, "symmetry": "A′", "area_percent_of_strongest": null, "kinetic_energy_and_motion": "O 65%, Si 28%; bends SiO₄ groups"}, {"frequency_cm-1": 522, "symmetry": "A″", "area_percent_of_strongest": null, "kinetic_energy_and_motion": "O 62%, Si 28%; bends SiO₄ groups"}, {"frequency_cm-1": 523, "symmetry": "A′", "area_percent_of_strongest": null, "kinetic_energy_and_motion": "O 72%, Si 26%; bends SiO₄ groups"}, {"frequency_cm-1": 535, "symmetry": "A′", "area_percent_of_strongest": null, "kinetic_energy_and_motion": "O 72%, Si 27%; bends SiO₄ groups"}, {"frequency_cm-1": 555, "symmetry": "A′", "area_percent_of_strongest": null, "kinetic_energy_and_motion": "O 69%, Si 21%; bends SiO₄ groups"}, {"frequency_cm-1": 560, "symmetry": "A′", "area_percent_of_strongest": null, "kinetic_energy_and_motion": "O 78%, Si 18%; bends SiO₄ groups"}, {"frequency_cm-1": 864, "symmetry": "A′", "area_percent_of_strongest": null, "kinetic_energy_and_motion": "O 86%; stretches Si–O"}, {"frequency_cm-1": 868, "symmetry": "A′", "area_percent_of_strongest": null, "kinetic_energy_and_motion": "O 89%; stretches Si–O"}, {"frequency_cm-1": 870, "symmetry": "A″", "area_percent_of_strongest": null, "kinetic_energy_and_motion": "O 59%, Si 41%; stretches Si–O antisymmetrically"}, {"frequency_cm-1": 876, "symmetry": "A″", "area_percent_of_strongest": null, "kinetic_energy_and_motion": "O 59%, Si 41%; stretches Si–O antisymmetrically"}, {"frequency_cm-1": 878, "symmetry": "A′", "area_percent_of_strongest": null, "kinetic_energy_and_motion": "O 85%; stretches Si–O"}, {"frequency_cm-1": 883, "symmetry": "A′", "area_percent_of_strongest": null, "kinetic_energy_and_motion": "O 90%; stretches Si–O"}, {"frequency_cm-1": 886, "symmetry": "A′", "area_percent_of_strongest": null, "kinetic_energy_and_motion": "O 95%; stretches Si–O"}, {"frequency_cm-1": 892, "symmetry": "A″", "area_percent_of_strongest": null, "kinetic_energy_and_motion": "O 60%, Si 39%; stretches Si–O antisymmetrically"}, {"frequency_cm-1": 896, "symmetry": "A′", "area_percent_of_strongest": null, "kinetic_energy_and_motion": "O 64%, Si 36%; stretches Si–O antisymmetrically"}, {"frequency_cm-1": 897, "symmetry": "A″", "area_percent_of_strongest": null, "kinetic_energy_and_motion": "O 60%, Si 40%; stretches Si–O antisymmetrically"}, {"frequency_cm-1": 912, "symmetry": "A′", "area_percent_of_strongest": null, "kinetic_energy_and_motion": "O 66%, Si 34%; stretches Si–O antisymmetrically"}, {"frequency_cm-1": 961, "symmetry": "A′", "area_percent_of_strongest": null, "kinetic_energy_and_motion": "O 57%, Si 43%; stretches Si–O antisymmetrically"}, {"frequency_cm-1": 989, "symmetry": "A′", "area_percent_of_strongest": null, "kinetic_energy_and_motion": "O 64%, Si 36%; stretches Si–O antisymmetrically"}, {"frequency_cm-1": 1004, "symmetry": "A′", "area_percent_of_strongest": null, "kinetic_energy_and_motion": "O 57%, Si 43%; stretches Si–O antisymmetrically"}, {"frequency_cm-1": 1006, "symmetry": "A′", "area_percent_of_strongest": null, "kinetic_energy_and_motion": "O 57%, Si 43%; stretches Si–O antisymmetrically"}, {"frequency_cm-1": 1020, "symmetry": "A′", "area_percent_of_strongest": null, "kinetic_energy_and_motion": "O 55%, Si 45%; stretches Si–O antisymmetrically"}], "optical_modes_by_where_symmetry_allows_them": {"Raman and infrared": "50A′ + 31A″"}, "mean_electronic_permittivity": 3.15}, "ground_state": {"method": "r²SCAN", "program": "dft", "energy_above_hull_meV_per_atom": 7, "magnetic_order": "none"}, "notes_on_the_results": {"notes": ["By the unsettled areas, the line of largest area above 50 cm⁻¹, at 886 cm⁻¹ and of symmetry A′, has an efficiency of 26.4 × 10⁻⁹ per cm and steradian, and 37% of the area of all the transverse lines above 50 cm⁻¹. Together, they have 70.6 × 10⁻⁹ per cm and steradian.", "No strongest line or area counts as a value, since the structure is unstable as calculated.", "In the vibration at 886 cm⁻¹, with the largest move of an atom taken as 0.1 Å, the first-order changes of length include −0.03 to +0.11 Å for Si–O (1.60 to 1.65 Å long, and changing most at 1.64), −0.10 to +0.01 Å for Mg–O (2.05 to 2.09 Å long, and changing most at 2.07), −0.06 to 0.00 Å for Ca–O (2.27 to 2.71 Å long, and changing most at 2.27), −0.08 to +0.02 Å for Sr–O (2.36 to 2.79 Å long, and changing most at 2.37), −0.02 to 0.00 Å for Ba–O (2.78 to 3.17 Å long, and changing most at 2.80) and −0.02 to −0.01 Å for Ca–Si (3.08 to 3.24 Å long, and changing most at 3.08).", "For the three strongest lines by the unsettled areas, the sites with at least 15% of the kinetic energy are: O11 (34%) in the A′ line at 886 cm⁻¹; O10 (16%) and O12 (15%) in the A″ line at 388 cm⁻¹; none in the A′ line at 388 cm⁻¹. An element's sites are numbered in the structure's order.", "An imaginary frequency means that in r²SCAN the crystal would distort along that vibration. Moving the atoms along the vibration at 80i cm⁻¹ would lower the space group to P1.", "Polar modes are given at their transverse frequencies, with only the Raman area that is scattered within about 15 cm⁻¹ of those. Their longitudinal and oblique waves scatter at other frequencies, up to 1081 cm⁻¹, and are left out of the lines, the total and the shares."]}, "run_times": {"this_property": ["r²SCAN DFPT Γ-point phonons, permittivity and Born charges with their ground state (28 atoms, 32 k-points, further k-points of its own for the field's response): 2.1 min on 16 vCPUs (Intel Xeon).", "r²SCAN DFPT Raman tensors and χ⁽²⁾ with their ground state (28 atoms, 18 k-points, 36-point k-mesh for the density and further k-points of its own for the field's response): 3.7 min on 16 vCPUs (Intel Xeon).", "Together these used 93 vCPU-minutes."]}}